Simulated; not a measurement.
{"formula": "ErMoO4Cl", "space_group": "C2/m", "property": "point defect", "of": {"defect": "Cr on Mo's site"}, "method": {"name": "HSE06 supercell at one k-point, with the atoms held where r²SCAN left them after a search in PBEsol, and corrected for its size", "program": "VASP 6.6.1, with our DFT code for the band gap and the permittivities, and pydefect 0.10.1 for the correction", "known_error": "Twelve levels of V to Ni in five semiconductors, none an oxide or halide, lay 0.2 eV too near the valence band on average and up to 0.75."}, "notes": ["Charges from +2 to −2 were calculated, in a supercell of 56 atoms whose images lie 9.9 Å apart. There, at one mean-value k-point, away from Γ, VASP relaxed 24 defect structures with PBEsol, and then, with r²SCAN, the best at each charge that the defect held. A relaxation stops, often at its first step in the second functional, once it is predicted to gain under 4 meV more in the first or 8 meV in the second, and that gain is counted. One that runs out of steps may have up to 50 meV left. The size correction (after Kumagai and Oba) uses a static permittivity of 8.2 to 10.2 by axis.", "An electron that might trap itself beside it wasn't sought.", "The remaining notes are on the crystal's structure and ground state.", "Er is calculated as trivalent, with its 4f electrons held in the core, so their moment and levels are left out. Its PAW file is pslibrary's, regenerated with an added f projector that was set by agreement with VASP.", "The gap in r²SCAN is usually too narrow, but the 4f levels that are left out, above all Pr's and Tb's, can really lie inside a wide gap, and make the real one narrower still."], "caution": "Some of these results are doubtful; see the notes after them.", "structure": {"cell": {"a": 10.157, "b": 7.162, "c": 6.785, "beta": 107.41}, "sites": [["Er", "4i", 0.2229, 0, 0.1105], ["Mo", "4i", 0.3626, 0, 0.7314], ["O", "4i", 0.2954, 0, 0.4636], ["O", "4i", 0.4569, 0, 0.1989], ["O", "8j", 0.2006, 0.309, 0.1534], ["Cl", "4i", 0.0093, 0, 0.7645]], "relaxed_in": "r²SCAN", "starting_structure": "a calculated one from the Materials Project"}, "values": {"stable_charges": null, "transition_levels": null}, "ground_state": {"method": "r²SCAN", "program": "our DFT code", "energy_above_hull_meV_per_atom": 0, "magnetic_order_without_4f_moments": "none"}, "notes_on_the_results": {"notes": ["VASP then ran HSE06 on five of the defect's structures and on the perfect cell, with the atoms held. Those are the states that were stable in r²SCAN or might become so, with any other spin that lay lowest in PBEsol but that neither of the two could hold, and the hybrid hasn't tested any other charge. The valence-band top is the perfect cell's highest level, moved by r²SCAN's step from its k-point to the true top, and the gap of 3.8 eV is HSE06's by our DFT code. The 4f electrons of Er are held in the core, so any band edge, level or trapping that they would bring is left out.", "Its levels in HSE06 aren't settled, since the study in r²SCAN, with self-interaction taken out, traps a hole on it, and the hybrid binds it less than that study does, and by under 0.6 eV if at all, on a structure from that study.", "Counting from the valence-band top, the study from r²SCAN's energies, in the same gap, has (+1/0) at 0.93 eV; (0/−1) at 2.46 eV; (−1/−2) at 3.26 eV. That study's energy at a charge of +1 isn't plain r²SCAN's, whose self-interaction tends to spread a carrier. The trapped hole's energy is taken from its orbital, as calculated in the same structure without that carrier. Not all of that study's levels are settled.", "These further numbers aren't settled. A state at a charge of +2 isn't counted, since a carrier is held only weakly or loosely, and a distortion that wasn't calculated might trap it. If it is counted, then by HSE06's own states, at +2, +1, 0, −1 and −2, (+1/0) lies 0.24 eV above the valence-band top, (0/−1) lies 1.73 eV below the conduction-band bottom, (−1/−2) lies 0.84 eV below the conduction-band bottom and the uncounted state at a charge of +2 misses being stable by 0.08 eV. The energy of so spread a hole depends on the cell. At its one k-point, the perfect crystal's highest filled level lies 0.00 eV below the valence-band top, and the hole gains up to 0.14 eV by exchange with itself."]}, "run_times": {"this_property": ["Our DFT code, r²SCAN single point (14 atoms, 48 k-points): 9 s on 4 vCPUs (AMD EPYC).", "Our DFT code, HSE06 single point with band energies (14 atoms, 48 k-points, bands at 5 k-points): 2.3 min on 16 vCPUs (AMD EPYC).", "Our DFT code, r²SCAN single point with band energies (14 atoms, 84 k-points, bands at 4 k-points): 12 s on 4 vCPUs (AMD EPYC).", "Our DFT code, r²SCAN DFPT Γ-point phonons, permittivity and Born charges with their ground state (14 atoms, 48 k-points): 4.8 min on 16 vCPUs (AMD EPYC).", "pydefect, finite-size charge corrections, 32 runs: 2 to 5 s each on 4 vCPUs, summing to 88 s.", "Its runs, timed or not, include those on the perfect crystal, and the semilocal search for the defect's structures."]}}